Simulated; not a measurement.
{"formula": "Ca6AsP2N", "space_group": "P2_1/c", "property": "effective masses", "method": {"name": "r²SCAN without spin–orbit coupling or phonons, as the bare bands' conductivity masses, averaged over each edge's carriers at 300 K", "program": "The DFT code and BoltzTraP2 26.3.1", "known_error": "In our tests against HSE06 with spin–orbit coupling, r²SCAN's mean masses were 8% off for the electrons of 12 semiconductors and 13% off for the holes of nine, which were mostly too light."}, "notes": ["A carrier's mass is the harmonic mean over directions.", "The distance to the next band is the least at one k-point, among the states within 0.1 eV of the edge.", "A density-of-states mass gives the effective density of states at 300 K, and can lie under the conductivity mass where a band isn't parabolic.", "The remaining notes are on the crystal's structure and ground state.", "The gap in r²SCAN is typically 20 to 30% too narrow, by our tests."], "values": {"electron_mass_mₑ": 0.49, "electron_masses_by_direction_mₑ": {"at 6° from the normal to the ab plane": 0.63, "across that direction": 0.44}, "electron_density_of_states_mass_mₑ": 0.43, "effective_density_of_conduction_states_at_300_K_per_cm3": 7.1e+18, "conduction_bottom_at": "Γ", "distance_to_the_next_conduction_band_eV": 0.0, "hole_mass_mₑ": 2.7, "hole_masses_by_direction_mₑ": {"at 8° from the normal to the ab plane": 1.8, "at 8° from a": 3.5, "along b": 3.6}, "hole_density_of_states_mass_mₑ": 3.7, "effective_density_of_valence_states_at_300_K_per_cm3": 1.8e+20, "valence_top_at": "Γ", "distance_to_the_next_valence_band_eV": 0.0}, "structure": {"cell": {"a": 6.863, "b": 7.298, "c": 11.998, "beta": 124.81}, "sites": [["Ca", "4e", 0.1522, 0.1737, 0.4415], ["Ca", "4e", 0.2574, 0.7115, 0.4283], ["Ca", "4e", 0.3974, 0.063, 0.27], ["As", "2a", 0, 0, 0], ["P", "4e", 0.2251, 0.0701, 0.7463], ["N", "2d", 0.5, 0, 0.5]], "relaxed_in": "r²SCAN", "starting_structure": "a calculated one from the Alexandria database"}, "ground_state": {"method": "r²SCAN", "program": "dft", "energy_above_hull_meV_per_atom": 94, "magnetic_order": "none"}, "run_times": {"this_property": ["r²SCAN single point with band energies, 6 runs (20 atoms, 24 k-points): from 11 s (bands at 33 k-points) to 35 s (bands at 320 k-points) on 16 vCPUs (AMD EPYC), summing to 2.4 min.", "BoltzTraP2, band interpolation and Boltzmann transport (20 atoms, 9 bands, 648 irreducible k-points): 16 s on 4 vCPUs (Intel Xeon).", "Together these used 40 vCPU-minutes."]}}